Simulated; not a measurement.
{"formula": "YbMgF4", "space_group": "C2/c", "property": "band gap", "method": {"name": "HSE06, without phonons or spin–orbit coupling, but for the values that name the coupling", "program": "dft", "known_error": "In our tests on two compounds of divalent ytterbium, HSE06's gap without spin–orbit coupling was 0.3 and 0.85 eV narrower than the measured one."}, "notes": ["The change that spin–orbit coupling makes to the gap is from HSE06 made self-consistent with it.", "HSE06 puts ytterbium's filled 4f levels too high, so a gap that starts from them is too narrow, and far too narrow with the coupling.", "Coordinates of k are in the reciprocal axes of the conventional cell.", "The remaining notes are on the crystal's structure and ground state.", "r²SCAN binds trivalent Yb too weakly, by about 0.6 eV for each Yb atom beyond its usual error, and divalent YbCl₂ by 0.4, in our tests against measurement."], "caution": "The crystal's structure or ground state is in some doubt; see the notes after the results.", "values": {"band_gap_eV": 2.12, "gap_type": "direct", "valence_top_at": "Γ", "conduction_bottom_at": "Γ", "least_direct_gap_eV": 2.12, "band_gap_with_spin_orbit_eV": 1.47, "least_direct_gap_with_spin_orbit_eV": 1.47}, "structure": {"cell": {"a": 6.99, "b": 10.972, "c": 5.112, "beta": 129.05}, "sites": [["Yb", "4e", 0, 0.1363, 0.25], ["Mg", "4e", 0, 0.5873, 0.25], ["F", "8f", 0.1462, 0.2917, 0.6489], ["F", "8f", 0.2321, 0.471, 0.229]], "relaxed_in": "r²SCAN", "starting_structure": "a calculated one from the Alexandria database"}, "ground_state": {"method": "r²SCAN", "program": "dft", "energy_above_hull_meV_per_atom": 42, "band_gap_eV": 0.0, "band_gap_with_spin_orbit_eV": 0.0, "magnetic_order": "none"}, "notes_on_the_results": {"notes": ["The valence bands are as high at the zone-boundary point k = (0.5, 0.5, −0.5), to within 0.01 eV.", "The structure was relaxed as a metal's, since r²SCAN leaves it no gap.", "The remaining notes are on the crystal's structure and ground state.", "r²SCAN puts ytterbium's filled 4f states too high, which often closes a gap. In that functional the crystal's electrons nearly fill whole bands, so the real one may well be a semiconductor.", "Spin–orbit coupling takes the ground state's density of states at the Fermi level from 0.25 to 0.00 per eV per atom."]}, "run_times": {"this_property": ["HSE06 single point with band energies, 2 runs (12 atoms): 1.9 min (90 k-points, bands at 6 k-points) and 2.2 min (112 k-points, bands at 5 k-points) on 16 vCPUs (Intel Xeon).", "HSE06+SOC single point with band energies (12 atoms, 90 k-points, bands at 3 k-points): 47 min on 16 vCPUs (Intel Xeon).", "Together these used 14 vCPU-hours."]}}